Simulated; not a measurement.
{"formula": "Cs2Mg2InCl7", "space_group": "I4/mmm", "property": "Bader charges", "method": {"name": "r²SCAN+rVV10, with Bader's analysis of the density", "program": "our DFT code", "known_error": "In our tests on over 100 crystals, our DFT code's and VASP's mean charges of an element differed by 0.01 e in the median, and by about 0.3 e at most, in perchlorates, where our DFT code's match a calculation with all the electrons."}, "notes": ["A Bader charge is not an oxidation state: in a salt it's usually smaller, and in an alloy it also counts how the atoms share the space.", "Our own script averages the atoms' charges, and gives any maximum of the density on a bond between two like atoms of a non-metal or metalloid to those atoms.", "The remaining notes are on the crystal's structure and ground state.", "The gap of a halide in r²SCAN+rVV10 is typically 25 to 35% too narrow, by our tests."], "structure": {"cell": {"a": 5.008, "c": 26.592}, "sites": [["Cs", "4e", 0, 0, 0.1826], ["Mg", "4e", 0, 0, 0.4064], ["In", "2a", 0, 0, 0], ["Cl", "2b", 0, 0, 0.5], ["Cl", "4e", 0, 0, 0.3131], ["Cl", "8g", 0, 0.5, 0.0903]], "relaxed_in": "r²SCAN+rVV10", "starting_structure": "a calculated one from the Alexandria database"}, "values": {"mean_charges_e": {"Cs": 0.86, "Mg": 1.75, "In": 0.84, "Cl": -0.87}, "mean_basin_volumes_Å3": {"Cs": 36.7, "Mg": 5.5, "In": 29.4, "Cl": 30.6}}, "ground_state": {"method": "r²SCAN+rVV10", "program": "our DFT code", "energy_above_hull_meV_per_atom": 42, "magnetic_order": "none"}, "run_times": {"this_property": ["Our DFT code, r²SCAN+rVV10 single point with Bader charges (12 atoms, 128 k-points): 35 s on 4 vCPUs (Intel Xeon)."]}}